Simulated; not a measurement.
{"formula": "LiNbO3", "space_group": "R3c", "property": "point defect", "of": {"defect": "Al on Li's site"}, "method": {"name": "HSE06 supercell at one k-point, with the atoms relaxed from where r²SCAN left them after a search in PBEsol, and corrected for its size, with r²SCAN's changes of energy in a larger supercell of 190 atoms", "program": "VASP 6.6.1, with our DFT code for the band gap and the permittivities, and pydefect 0.10.1 for the correction", "known_error": "This sort of defect wasn't checked systematically, but donors' levels deeper than 0.1 eV were 0.3 eV from measured ones on average, and anion vacancies' 0.5 eV; those tests had no larger supercell and no relaxation in the hybrid. This method failed a later check on impurities of many sorts, though it would have passed without the cases in Ge. It missed 11 of 52 measured levels, and we allowed at most a fifth. With each missed one put at a band edge, it was off by 17% of the gap on average, and a guess of mid-gap by 24%. That leaves out 54 more, which it hadn't settled or hadn't been run for. Of the 33 in hosts other than Ge it missed 2, and was off by 9%, against that guess's 24%."}, "notes": ["Charges from +2 to 0 were calculated, in a supercell of 80 atoms whose images lie 10.3 Å apart. There, at one mean-value k-point, away from Γ, VASP relaxed twelve defect structures with PBEsol, and then, with r²SCAN, the best at each charge that the defect held. A relaxation stops, often at its first step in the second functional, once it is predicted to gain under 4 meV more in the first or 8 meV in the second, and that gain is counted. One that runs out of steps may have up to 50 meV left. The size correction (after Kumagai and Oba) uses a static permittivity of 24 to 39 by axis.", "Only the nearest neighbours are listed, so longer bonds may be left out.", "In such a compound of Nb, HSE06's gap may be too wide as well as too narrow, and the levels' depths err with it.", "The remaining notes are on the crystal's structure and ground state.", "In a wide-gap oxide of Ti, V, Nb, Ta, Mo or W, the gap in r²SCAN is typically 0 to 15% below the measured edge of absorption, by our tests."], "caution": "Some of these results are doubtful; see the notes after them.", "values": {"host_band_gap_eV": 5.12, "stable_charges": [2, 1, 0], "further_charges_may_be_stable": true, "transition_levels": [{"charges": "+2/+1", "above_valence_band_eV": 4.38, "below_conduction_band_eV": 0.75}, {"charges": "+1/0", "above_valence_band_eV": null, "below_conduction_band_eV": null}], "capture_of_a_carrier": {"charge_before": 1, "captures": "hole", "zero_phonon_line_eV": 4.38, "relaxation_energy_eV": 0.69, "mean_phonon_energy_meV": 89, "huang_rhys_factor": 7.7, "classical_barrier_to_nonradiative_capture_eV": 4.92, "emission_peak_if_radiative_eV": 3.69, "emission_width_at_300_K_eV": 0.6}}, "structure": {"cell": {"a": 5.137, "c": 13.885}, "sites": [["Li", "6a", 0, 0, 0], ["Nb", "6a", 0, 0, 0.2178], ["O", "18b", 0.0448, 0.3436, 0.2808]], "relaxed_in": "r²SCAN", "starting_structure": "a measured one from the Crystallography Open Database"}, "ground_state": {"method": "r²SCAN", "program": "our DFT code", "energy_above_hull_meV_per_atom": 0, "magnetic_order": "none"}, "notes_on_the_results": {"notes": ["VASP then relaxed the perfect cell and three of the defect's structures in HSE06, on the same lattice. The perfect cell's atoms moved by up to 0.03 Å, which gained 0.18 eV, and the defect's structures were given the same moves beforehand. The valence-band top is the perfect cell's highest level, moved by r²SCAN's step from its k-point to the true top. The gap of 5.12 eV is HSE06's by our DFT code on r²SCAN's structure, plus the 0.09 eV by which relaxing widened it at the cell's k-point.", "With r²SCAN, VASP also relaxed the states that are stable or nearly so in a larger supercell, of 190 atoms whose images lie 13.7 Å apart, and corrected them likewise. That changed their energies by −0.07 eV at +2 and +0.07 eV at +1. HSE06 wasn't run in that cell, and its energies at those charges are given the same changes. A still larger cell might move a level by up to as much again, either way.", "As the Fermi level rises through the gap, the defect's charge goes from +2 to +1, then 0. (+2/+1) lies 4.38 eV above the valence-band top and 0.75 eV below the conduction-band bottom. (+1/0) isn't settled: at a charge of 0, a further electron may well be held like the one before it, but this method can't show by how much. It isn't known whether the defect can turn negative.", "Counting from the valence-band top, the study from r²SCAN's energies, in HSE06's gap of 5.03 eV on r²SCAN's structure, has (+2/+1) at 4.41 eV; (+1/0) not settled. That study's energy at a charge of +1 isn't plain r²SCAN's, whose self-interaction tends to spread a carrier. The trapped electron's energy is taken from its orbital, as calculated in the same structure without that carrier.", "At a charge of +2, it has 6 O at 1.90 to 1.97 Å, where Li had 6 O at 2.07 to 2.25 Å. At a charge of +1, with one unpaired electron and 67% of the atoms' spin on one Nb, it has 6 O at 1.89 to 1.99 Å, where Li had 6 O at 2.07 to 2.25 Å.", "The defect's own relaxation in HSE06 gained 0.03 eV at +2 and 0.12 eV at +1. With self-interaction taken out, the study in r²SCAN traps an electron 0.62 eV from the conduction-band bottom, at a charge of +1. Methods can differ by half an eV or more on such a carrier, even on one structure.", "At a charge of +1 the defect can capture a hole from the valence-band top, which frees 4.38 eV. The atoms then move, by 1.5 amu^½ Å in mass-weighted distance, and give 0.69 eV to phonons, so the emission peaks at 3.69 eV. Of that relaxation, 0.22 eV is the correction for the cell's size, mostly for the ions' polarisation beyond it. The motion and its forces are only those within the cell. By the forces that set off that motion, the phonons' mean energy is 89 meV, and so the Huang–Rhys factor is 7.7. That makes the band 0.58 eV wide at half its height in the cold, and 0.60 eV at 300 K. The two states' parabolas cross 4.9 eV up, which is the classical barrier to capture without light. Any error in HSE06's gap passes into these energies. Stiff modes rule the phonons' mean energy, so the Huang–Rhys factor is a lower bound. In our one test, HSE06 put the emission of C in GaN 0.6 eV too low.", "The functionals r²SCAN, HSE06 and DD-RSH-CAM agree that this defect can turn positive (a donor level), and that it is stable at a charge of +2, +1 and 0. A level counts here however deep it is, and needn't dope the crystal. Further charges may be stable in each. The one level that can be compared is (+2/+1): r²SCAN, HSE06 and DD-RSH-CAM put it 88%, 86% and 80% of the way up their gaps, and differ by 8% of the gap. Levels that aren't settled in r²SCAN, HSE06 or DD-RSH-CAM are left out of this comparison, and the functionals may differ more on those. These results aren't independent: each hybrid starts from r²SCAN's structures and spins and tries no other charge, and r²SCAN takes HSE06's band edges.", "Across a series of dopants on Li's site in this crystal, r²SCAN, HSE06 and DD-RSH-CAM mostly agree on the trend of the levels that all three give as values. Among 10 dopants, 13 pairs of those levels have the same charges and lie at least 5% of the gap apart in some functional, and all three put 11 of these pairs in the same order. That leaves out any level that one of them doesn't settle, on which they may agree less. On whether a dopant can turn positive, negative, both or neither anywhere in the gap, they agree for 7 of the 7 whose stable charges all three give."]}, "run_times": {"this_property": ["Our DFT code, r²SCAN single point (10 atoms, 108 k-points): 6 s on 4 vCPUs (AMD EPYC).", "Our DFT code, HSE06 single point with band energies (10 atoms, 4×4×4 k-mesh, bands at 5 k-points): 23 s on 16 vCPUs (AMD EPYC).", "Our DFT code, r²SCAN single point with band energies (10 atoms, 6×6×6 k-mesh, bands at 4 k-points): 8 s on 4 vCPUs (AMD EPYC).", "Our DFT code, r²SCAN DFPT Γ-point phonons, permittivity and Born charges with their ground state (10 atoms, 108 k-points, further k-points of its own for the field's response): 26 s on 4 vCPUs (AMD EPYC 9R45).", "pydefect, finite-size charge corrections, 24 runs: 2 to 6 s each on 4 vCPUs, summing to 75 s.", "Its runs, timed or not, include those on the perfect crystal, and the semilocal search for the defect's structures."]}}